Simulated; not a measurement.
{"formula": "Ag5Al4", "space_group": "C2/m", "property": "Bader charges", "method": {"name": "r²SCAN, with Bader's analysis of the density", "program": "our DFT code", "known_error": "In our tests on over 100 crystals, our DFT code's and VASP's mean charges of an element differed by 0.01 e in the median, and by about 0.3 e at most, in perchlorates, where our DFT code's match a calculation with all the electrons."}, "notes": ["Sites are numbered by element in the order of the structure's list, and are given only where an element's atoms differ by 0.05 e or more.", "A Bader charge is not an oxidation state: in a salt it's usually smaller, and in an alloy it also counts how the atoms share the space.", "Our own script averages the atoms' charges, and gives any maximum of the density on a bond between two like atoms of a non-metal or metalloid to those atoms.", "Electrons between the atoms, as in an electride, count as an atom's unless the density has a maximum there."], "caution": "The crystal's structure or ground state is in some doubt; see the notes after the results.", "values": {"mean_charges_e": {"Ag": -0.63, "Al": 0.79}, "charges_of_unlike_sites_e": {"Ag1": -0.65, "Ag2": -0.74, "Ag3": -0.52}, "mean_basin_volumes_Å3": {"Ag": 19.6, "Al": 12.4}}, "structure": {"cell": {"a": 12.03, "b": 4.013, "c": 6.527, "beta": 110.33}, "sites": [["Ag", "2a", 0, 0, 0], ["Ag", "4i", 0.1234, 0, 0.6757], ["Ag", "4i", 0.4388, 0, 0.6671], ["Al", "4i", 0.2198, 0, 0.3285], ["Al", "4i", 0.3364, 0, 0.0085]], "relaxed_in": "r²SCAN", "starting_structure": "a calculated one from the Alexandria database"}, "ground_state": {"method": "r²SCAN", "program": "our DFT code", "energy_above_hull_meV_per_atom": 31, "magnetic_order": "none"}, "notes_on_the_results": {"notes": ["The remaining notes are on the crystal's structure and ground state.", "Another structure of this formula, one from Alexandria in space group P-1, lies 9 meV per atom below the crystal."]}, "run_times": {"this_property": ["Our DFT code, r²SCAN single point with Bader charges (9 atoms, 640 k-points): 19 s on 16 vCPUs (Intel Xeon)."]}}